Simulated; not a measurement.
{"material": "amorphous SiO₂/largely crystalline HfO₂ with an oxide layer of 50% Al and 50% Ga", "family": "dipole layers between amorphous silica and largely crystalline hafnia", "design": {"dopant": "Ga", "codopant": "Al", "share": 50}, "added_cations_1e14_per_cm2": {"Al": 3.63, "Ga": 3.63}, "method": "Learned potentials made this structure. NEP89 quenched the two films, and PET-MAD relaxed them, and then, with every mass set to 25 u, melted the middle of the stack at 5000 K, held it at 3200 K for 4.5 ps, cooled it to 1400 K in 9 ps and then to 100 K, and relaxed it. r²SCAN at 500 eV (PAW, Γ point, dipole correction) then relaxed it for up to 12 steps, towards 0.12 eV/Å. Atoms tagged 0 stayed where the potentials put them, and those tagged 2 moved as one body. The undoped stacks' and crystalline oxides' values were calculated beforehand in the DFT code, with the same PAW files. A threshold shift is the vacuum step of a blank, which is the same stack with a layer of HfO₂, less this stack's.", "check_against_measurements": "This method missed its check: for six elements, differences between mean shifts were 0.32 V off, where 0.25 was allowed and predicting no change gives 0.44. That supports a large change's direction, and not its size. The other quantities are unchecked. Measured with Al alone, in other stacks: +40 mV for each 10¹⁴/cm² (Suarez-Segovia et al., IEEE Electron Device Letters), and +0.12 V for 0.56 nm of its oxide (Zheng et al., IEEE Transactions on Electron Devices, 2022). No measured shift was compared for Ga.", "limits": "There is no silicon channel, gate metal or fixed charge, and the layer was put at the interface by hand. The potentials have no explicit long-range electrostatics. PET-MAD's energies favour large dipoles more than r²SCAN's do, so it probably exaggerates differences between layers. The slab's free faces can set its gap. The melt's height is fixed by an assumed volume for each oxide, which the added thickness mostly repeats.", "note": "This is one small glass. Its step scatters from glass to glass by 0.6 to 1.2 V, depending on the layer, so only the mean of many is a prediction. A state's shares are as the DFT code divides it among the atoms, and another division would give other shares.", "zero_of_the_shifts": "The blank only adds HfO₂ to HfO₂, which should shift nothing, yet its vacuum step lies 0.26 ± 0.05 V from that of the stack with no layer, for an unknown cause. So the zero of these shifts is unsure by about that much, and those from the blank were mostly more negative than the measured ones.", "threshold_shift_of_all_cells_V": {"mean": 0.173, "standard_error": 0.076, "cells": 128, "mean_from_the_stack_with_no_layer": 0.437}, "r2SCAN": {"vacuum_step_hafnia_less_silica_eV": -2.599, "slab_gap_eV": 3.412, "highest_filled_state_shares": {"O": 0.95, "Si": 0.03, "Hf": 0.0, "Al": 0.01, "Ga": 0.0}, "lowest_empty_state_shares": {"O": 0.46, "Si": 0.0, "Hf": 0.53, "Al": 0.0, "Ga": 0.0}, "threshold_shift_V": 0.703, "largest_force_left_eV_per_angstrom": 0.099, "dopants": {"Al": {"effective_coordination_number": 4.13, "oxygen_bond_angstrom": 1.785, "share_of_its_oxygens_on_Si": 0.56, "share_of_its_oxygens_on_Hf": 0.62}, "Ga": {"effective_coordination_number": 4.53, "oxygen_bond_angstrom": 1.898, "share_of_its_oxygens_on_Si": 0.07, "share_of_its_oxygens_on_Hf": 0.8}}, "Si_O_Si_bridges": 41, "oxygens_on_one_Si": 14, "O_O_bonds": 0}, "structure_from_the_learned_potentials": {"cell_angstrom": [10.5, 10.5, 29.0], "elements": "O O O O Si Si O Si Si Si Si O O Si O O O O Si O O O Si O O O Si Si O Si Si Si Si O O O O Si O O O Si O Si O O O O Si O O O O O O Si Si O Si O O O O O Si O O O O Si O O Hf O O O O O O O O O O O O O O Hf O Hf O Hf O O Hf O O O O O Hf Hf O Hf O O O O O Hf O Hf Hf Hf O Hf O Hf O Hf O O O O O O Hf Hf Hf O Hf O O O Hf Hf Hf O O O O Hf Hf O O O Al O O O O Ga Ga Al O Al O Ga O O Al Ga O O", "tags": "11100110101111110100100100100100010101110111101110000011010011101010010111211112112221122211221212112121222222211222121212121112221211212112111211111111111111111111", "positions_angstrom": [[1.916, 4.291, 11.391], [10.096, 8.17, 12.157], [9.466, 6.969, 14.807], [1.158, 9.436, 7.553], [10.282, 9.322, 8.36], [5.608, 7.829, 14.485], [2.715, 4.319, 13.995], [3.871, 9.848, 6.868], [9.632, 5.71, 13.836], [7.702, 5.45, 6.819], [3.716, 0.239, 9.793], [4.169, 6.797, 11.016], [1.019, 6.604, 10.592], [7.728, 0.789, 12.94], [9.407, 9.523, 15.878], [0.541, 5.962, 13.065], [6.388, 6.367, 6.62], [0.424, 0.109, 12.245], [8.786, 3.986, 9.212], [4.925, 8.612, 6.698], [10.295, 4.431, 9.638], [4.45, 1.598, 9.189], [5.206, 7.167, 7.381], [8.405, 10.21, 11.918], [5.641, 7.363, 8.946], [8.546, 9.056, 5.78], [7.81, 9.469, 15.498], [4.771, 2.083, 7.676], [7.656, 3.997, 6.085], [1.206, 5.044, 10.167], [1.164, 9.407, 5.942], [3.706, 4.853, 8.276], [9.131, 0.048, 6.183], [4.886, 4.87, 9.393], [3.899, 6.18, 7.34], [8.015, 3.729, 10.622], [9.299, 10.493, 7.812], [7.37, 4.695, 11.776], [4.041, 2.874, 12.139], [7.154, 8.218, 14.678], [9.624, 7.906, 7.899], [9.878, 9.644, 11.524], [2.256, 8.046, 12.514], [5.42, 2.508, 12.901], [4.409, 9.715, 10.807], [0.422, 7.996, 5.534], [2.4, 0.768, 10.639], [7.499, 0.19, 14.472], [5.361, 6.253, 10.119], [3.931, 3.467, 7.444], [6.352, 2.299, 7.544], [4.395, 0.877, 6.633], [0.125, 0.099, 5.476], [2.744, 9.601, 5.683], [6.299, 1.262, 12.31], [1.889, 0.771, 12.198], [9.46, 7.758, 6.264], [2.86, 0.005, 13.24], [7.792, 2.586, 6.89], [8.871, 6.288, 6.043], [6.656, 5.937, 11.033], [6.341, 3.863, 12.72], [4.74, 8.442, 13.261], [8.246, 1.367, 5.9], [2.598, 3.496, 12.61], [8.867, 2.793, 8.101], [1.624, 2.229, 12.831], [2.251, 5.004, 8.975], [7.91, 5.144, 8.425], [0.9, 7.204, 12.084], [3.472, 9.816, 8.456], [10.265, 9.51, 9.954], [2.658, 5.222, 15.748], [3.083, 9.535, 19.802], [1.463, 9.414, 23.521], [0.602, 5.61, 19.367], [4.656, 7.944, 18.155], [9.231, 7.393, 17.589], [8.469, 5.969, 19.8], [6.705, 5.916, 23.524], [8.28, 9.282, 19.8], [4.716, 4.301, 16.239], [1.777, 7.664, 21.704], [9.52, 9.419, 23.471], [9.517, 5.923, 23.479], [9.618, 0.593, 18.3], [2.716, 2.326, 19.896], [5.558, 0.666, 23.092], [4.307, 4.173, 21.511], [8.149, 5.919, 22.002], [0.466, 9.45, 20.086], [9.851, 7.971, 19.459], [4.307, 0.666, 21.506], [7.033, 4.168, 21.708], [5.782, 3.57, 19.905], [7.032, 0.667, 21.708], [6.67, 6.118, 16.767], [4.263, 5.926, 23.469], [5.615, 10.359, 18.945], [7.035, 9.527, 16.939], [5.561, 4.168, 23.096], [7.512, 0.512, 18.77], [7.031, 7.668, 21.71], [5.456, 2.289, 16.369], [1.78, 0.666, 21.704], [9.56, 0.668, 21.518], [9.519, 2.417, 23.473], [6.706, 9.418, 23.524], [1.778, 4.17, 21.698], [2.895, 9.415, 21.988], [4.264, 9.419, 23.461], [3.761, 0.766, 18.902], [2.931, 8.967, 14.469], [0.315, 0.666, 23.099], [9.559, 4.17, 21.519], [5.557, 7.667, 23.096], [9.697, 4.329, 14.731], [0.315, 4.166, 23.1], [4.337, 0.501, 16.921], [0.313, 7.665, 23.102], [9.95, 2.191, 15.914], [1.462, 5.912, 23.522], [0.291, 2.948, 19.471], [1.462, 2.42, 23.515], [1.713, 0.71, 18.022], [5.966, 5.239, 19.09], [0.602, 0.876, 19.716], [2.898, 5.917, 21.991], [8.147, 9.418, 22.0], [4.265, 2.418, 23.46], [1.999, 4.238, 19.038], [6.706, 2.417, 23.52], [5.091, 2.125, 14.436], [1.177, 7.973, 18.066], [8.15, 2.417, 21.998], [2.856, 7.627, 19.068], [2.896, 2.419, 21.986], [4.829, 2.601, 18.495], [3.226, 5.903, 17.635], [9.56, 7.664, 21.518], [3.071, 5.809, 19.979], [0.307, 7.655, 16.146], [0.218, 0.488, 16.604], [4.307, 7.666, 21.508], [8.456, 5.379, 12.772], [0.736, 5.68, 16.303], [3.919, 8.33, 11.701], [7.091, 1.602, 17.181], [5.409, 6.241, 14.469], [2.277, 7.177, 15.188], [8.631, 2.076, 13.267], [8.113, 5.957, 17.885], [10.438, 4.002, 16.54], [8.66, 2.88, 14.782], [1.398, 9.574, 15.652], [5.286, 9.42, 17.267], [1.775, 3.658, 17.091], [9.671, 4.441, 19.577], [7.471, 2.396, 19.878], [9.045, 4.344, 17.756], [6.157, 5.003, 15.426], [5.065, 6.114, 17.76], [4.715, 8.664, 15.642], [7.148, 3.566, 15.428]]}, "structure_after_r2SCAN": {"cell_angstrom": [10.5, 10.5, 29.0], "elements": "O O O O Si Si O Si Si Si Si O O Si O O O O Si O O O Si O O O Si Si O Si Si Si Si O O O O Si O O O Si O Si O O O O Si O O O O O O Si Si O Si O O O O O Si O O O O Si O O Hf O O O O O O O O O O O O O O Hf O Hf O Hf O O Hf O O O O O Hf Hf O Hf O O O O O Hf O Hf Hf Hf O Hf O Hf O Hf O O O O O O Hf Hf Hf O Hf O O O Hf Hf Hf O O O O Hf Hf O O O Al O O O O Ga Ga Al O Al O Ga O O Al Ga O O", "tags": "11100110101111110100100100100100010101110111101110000011010011101010010111211112112221122211221212112121222222211222121212121112221211212112111211111111111111111111", "positions_angstrom": [[1.9, 4.287, 11.372], [10.112, 8.182, 12.154], [9.503, 6.932, 14.794], [1.158, 9.436, 7.553], [10.282, 9.322, 8.36], [5.714, 7.841, 14.346], [2.795, 4.317, 13.922], [3.871, 9.848, 6.868], [9.673, 5.707, 13.786], [7.702, 5.45, 6.819], [3.718, 0.246, 9.776], [4.147, 6.782, 10.985], [1.014, 6.618, 10.558], [7.768, 0.833, 12.863], [9.497, 9.523, 15.738], [0.582, 5.981, 13.029], [6.388, 6.367, 6.62], [0.437, 0.112, 12.252], [8.786, 3.986, 9.212], [4.925, 8.612, 6.698], [10.287, 4.433, 9.648], [4.45, 1.598, 9.189], [5.206, 7.167, 7.381], [8.421, 10.219, 11.872], [5.641, 7.363, 8.946], [8.546, 9.056, 5.78], [7.9, 9.494, 15.373], [4.771, 2.083, 7.676], [7.656, 3.997, 6.085], [1.198, 5.052, 10.15], [1.164, 9.407, 5.942], [3.706, 4.853, 8.276], [9.131, 0.048, 6.183], [4.895, 4.864, 9.386], [3.899, 6.18, 7.34], [8.002, 3.734, 10.617], [9.299, 10.493, 7.812], [7.374, 4.716, 11.758], [4.067, 2.874, 12.055], [7.252, 8.288, 14.491], [9.624, 7.906, 7.899], [9.898, 9.652, 11.509], [2.273, 8.073, 12.458], [5.434, 2.525, 12.845], [4.43, 9.74, 10.793], [0.422, 7.996, 5.534], [2.394, 0.761, 10.619], [7.572, 0.278, 14.424], [5.359, 6.249, 10.106], [3.931, 3.467, 7.444], [6.352, 2.299, 7.544], [4.395, 0.877, 6.633], [0.125, 0.099, 5.476], [2.744, 9.601, 5.683], [6.328, 1.294, 12.259], [1.905, 0.765, 12.177], [9.46, 7.758, 6.264], [2.9, 0.008, 13.206], [7.792, 2.586, 6.89], [8.871, 6.288, 6.043], [6.65, 5.958, 11.033], [6.348, 3.894, 12.723], [4.79, 8.434, 13.16], [8.246, 1.367, 5.9], [2.63, 3.489, 12.549], [8.867, 2.793, 8.101], [1.666, 2.225, 12.821], [2.251, 5.004, 8.975], [7.91, 5.144, 8.425], [0.918, 7.224, 12.044], [3.472, 9.816, 8.456], [10.302, 9.508, 9.954], [2.738, 5.222, 15.658], [3.188, 9.484, 19.675], [1.559, 9.348, 23.402], [0.681, 5.533, 19.273], [4.802, 7.88, 18.019], [9.34, 7.374, 17.508], [8.551, 5.899, 19.691], [6.801, 5.849, 23.405], [8.392, 9.225, 19.705], [4.861, 4.36, 16.156], [1.873, 7.597, 21.585], [9.616, 9.352, 23.352], [9.613, 5.857, 23.36], [9.721, 0.516, 18.187], [2.804, 2.256, 19.783], [5.654, 0.6, 22.973], [4.403, 4.107, 21.392], [8.245, 5.853, 21.883], [0.58, 9.391, 20.009], [9.984, 7.913, 19.365], [4.403, 0.6, 21.387], [7.129, 4.102, 21.589], [5.876, 3.541, 19.78], [7.128, 0.601, 21.589], [6.82, 6.102, 16.608], [4.359, 5.86, 23.35], [5.72, 10.311, 18.831], [7.156, 9.494, 16.83], [5.657, 4.101, 22.977], [7.615, 0.46, 18.659], [7.127, 7.602, 21.591], [5.567, 2.301, 16.282], [1.876, 0.6, 21.585], [9.656, 0.601, 21.399], [9.615, 2.351, 23.354], [6.802, 9.352, 23.405], [1.874, 4.104, 21.579], [2.991, 9.349, 21.869], [4.36, 9.352, 23.342], [3.857, 0.713, 18.766], [3.022, 8.955, 14.4], [0.411, 0.599, 22.98], [9.655, 4.104, 21.4], [5.653, 7.601, 22.977], [9.769, 4.307, 14.644], [0.411, 4.1, 22.98], [4.451, 0.459, 16.811], [0.409, 7.598, 22.983], [10.039, 2.162, 15.81], [1.558, 5.846, 23.403], [0.377, 2.876, 19.375], [1.558, 2.353, 23.396], [1.81, 0.658, 17.903], [6.072, 5.18, 18.923], [0.712, 0.804, 19.595], [2.994, 5.851, 21.872], [8.243, 9.351, 21.881], [4.361, 2.352, 23.341], [2.082, 4.178, 18.94], [6.802, 2.351, 23.401], [5.087, 2.149, 14.377], [1.302, 7.913, 17.992], [8.246, 2.351, 21.879], [3.012, 7.561, 18.942], [2.992, 2.353, 21.867], [4.891, 2.6, 18.378], [3.328, 5.89, 17.53], [9.656, 7.598, 21.399], [3.162, 5.738, 19.868], [0.398, 7.626, 16.065], [0.307, 0.46, 16.485], [4.403, 7.6, 21.389], [8.47, 5.4, 12.748], [0.828, 5.66, 16.217], [3.925, 8.333, 11.627], [7.178, 1.572, 17.098], [5.566, 6.249, 14.319], [2.378, 7.157, 15.101], [8.693, 2.114, 13.141], [8.221, 5.932, 17.768], [10.539, 3.976, 16.421], [8.752, 2.848, 14.688], [1.487, 9.526, 15.586], [5.413, 9.376, 17.159], [1.869, 3.626, 16.992], [9.745, 4.365, 19.452], [7.558, 2.342, 19.766], [9.143, 4.313, 17.633], [6.298, 4.994, 15.255], [5.187, 6.037, 17.558], [4.841, 8.64, 15.538], [7.235, 3.517, 15.341]]}, "run_times": ["melt and quench of 2 cells with the learned potential PET-MAD, 64 runs (164 atoms): 2,013 to 5,082 s each on 4 vCPUs (AMD EPYC, Intel Xeon).", "r²SCAN relaxation, 128 runs (164 atoms): 107 to 628 s each on 16 vCPUs (AMD EPYC, Intel Xeon).", "HSE06 single point, 4 runs (164 atoms): 346 to 918 s each on 16 vCPUs (AMD EPYC, Intel Xeon)."]}